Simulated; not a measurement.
{"formula": "CaRhIrO6", "space_group": "P-31c", "property": "orbital make-up of the electronic states", "method": {"name": "r²SCAN, with Löwdin's projections of the states", "program": "our DFT code", "known_error": "In our tests on 61 crystals, our DFT code and VASP agreed within 0.05 eV on a centre and 1 point on a share nine times in ten, but another choice of orbitals often changes a share by 10 to 60% of itself, and typically moves a centre by 0.1 eV, or by 0.3 for an early metal's d and 0.7 for a metal's p."}, "notes": ["Our DFT code projects the states on free atoms' orbitals, made orthogonal by Löwdin's method, and our own script averages over energy, so counts and shares are approximate.", "A shell's centre is the mean energy of the middle 80% of its filled states, over all its element's atoms, and its marks are the means around their 10% and 90% points. Its count includes its share of the bonds, so a formally empty shell has one too.", "What a shell has below the lowest energy that is counted, as in the 2s bands of N, O and F, is left out, so its count can be short.", "Energies are from the valence-band top, and states are counted down to −12 eV. A shell may have gaps between its marks, so its centre is a mean and needn't be a level. Weight in a distant band can pull a mark far out, and the centre too.", "The shares of the highest filled and the lowest empty state are means over any states that are degenerate with them. Those within 0.3 eV can differ, since a flatter band nearby can outweigh that state.", "The rest of the states lies in shells that aren't named, such as most elements' outer s, or in no orbital, as between the atoms. Most metals' empty p shells aren't projected on, so their neighbours' counts and shares take in part of that weight.", "The empty d shell of Ca is projected on for the shares, and not for the counts.", "The d shell of Ca is wide enough to take in part of the neighbours' states, so its weight in the filled states can be too high.", "These states are calculated without spin–orbit coupling, which would split Ir 5d.", "The remaining notes are on the crystal's structure and ground state.", "The magnetic orders were compared without spin–orbit coupling, which is strong on Rh and Ir, and can change which is lowest.", "r²SCAN can choose the wrong magnetic order, or give one to a crystal that really has none."], "caution": "The crystal's structure or ground state is in some doubt; see the notes after the results.", "values": {"filled_shells": {"Rh 4d": {"electrons_per_atom": 6.9, "centre_eV": -3.51, "lower_mark_eV": -6.8, "upper_mark_eV": -0.4}, "Ir 5d": {"electrons_per_atom": 6.2, "centre_eV": -4.76, "lower_mark_eV": -7.1, "upper_mark_eV": -0.5}, "O 2p": {"electrons_per_atom": 4.9, "centre_eV": -3.74, "lower_mark_eV": -6.7, "upper_mark_eV": -1.1}}, "shares_within_0.3_eV_of_the_valence_band_top_percent": {"O 2p": 48, "Rh 4d": 29, "Ir 5d": 19, "Ca 3d": 1, "the rest": 3}, "shares_within_0.3_eV_of_the_conduction_band_bottom_percent": {"O 2p": 48, "Rh 4d": 40, "Ir 5d": 9, "Ca 3d": 1, "the rest": 2}, "shares_of_the_highest_filled_state_percent": {"O 2p": 49, "Rh 4d": 27, "Ir 5d": 21, "Ca 3d": 1, "the rest": 3}, "shares_of_the_lowest_empty_state_percent": {"O 2p": 45, "Rh 4d": 42, "Ir 5d": 9, "Ca 3d": 2, "the rest": 2}}, "structure": {"cell": {"a": 5.173, "c": 9.9}, "sites": [["Ca", "2b", 0, 0, 0], ["Rh", "2c", "1/3", "2/3", 0.25], ["Ir", "2d", "2/3", "1/3", 0.25], ["O", "12i", 0.0049, 0.3684, 0.644]], "relaxed_in": "r²SCAN", "starting_structure": "a calculated one from the Alexandria database"}, "ground_state": {"method": "r²SCAN", "program": "our DFT code", "energy_above_hull_meV_per_atom": 38, "magnetic_order": "antiferromagnetic", "kind_of_order_is_decided_in_this_method": false}, "notes_on_the_results": {"notes": ["The remaining notes are on the crystal's structure and ground state.", "The magnetic order is undecided, since the states that were compared may fill their orbitals differently.", "In its magnetic order, a distortion strains the crystal by up to 1.1% and shifts atoms by up to 0.02 Å, which is averaged out in the structure that is given.", "The ground state's band edges weren't searched for again with spin–orbit coupling, so its gap with that may be too wide.", "Without a U, the gap in r²SCAN of a compound with moments on an open d shell can be several times too narrow."]}, "run_times": {"this_property": ["Our DFT code, r²SCAN single point with density of states, 2 runs (36 atoms, 72 k-points, 396-point k-mesh for the density of states, spin-polarised): 2.1 to 2.4 min each on 16 vCPUs (AMD EPYC).", "Of these, the runs added for the analysis of the shells (methods run: r²SCAN) used 38 vCPU-minutes.", "Of these, the runs added for the analysis of the band edges (methods run: r²SCAN) used 34 vCPU-minutes.", "A calculation may also rest on runs that weren't added for it."]}}